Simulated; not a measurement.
{"molecule": "Zr(OMe)3(OSiMe3)", "what": "How trimethoxo(trimethylsiloxo)zirconium ionises, takes up an electron and breaks into ions, in the gas", "formula": "C6H18O4SiZr", "ligands": {"OMe": "methoxo", "OSiMe3": "trimethylsiloxo"}, "about": "Each species is calculated as one molecule in vacuum, in its lowest form found. Molecules are chosen to fill series, and some have never been made.", "series": ["The ions of M(OMe)3(OSiMe3), in the gas", "The ions of Zr(OMe)3X, in the gas", "Ions by the loss of OMe from M(OMe)3(OSiMe3), in the gas", "Ions by the loss of OMe from Zr(OMe)3X, in the gas", "Ions by the loss of OSiMe3 from M(OMe)3(OSiMe3), in the gas", "Ions by the loss of X from Zr(OMe)3X, in the gas"], "method": {"program": "PySCF 2.15.1, with density fitting. Our own code converges most of its orbitals, by direct minimisation, moves the atoms, and does some of its sums in a faster order.", "structures": "Relaxed in ωB97X-D3(BJ) and def2-TZVP (def2-SVP on C and H past 12 atoms), with core potentials beyond Kr, and with diffuse s and p functions for an anion. Differences of its forces gave the harmonic vibrations. Hirshfeld's charges and spins rest on spherical, spin-restricted Hartree–Fock atoms in their ground configurations, with fractional fillings.", "search": "A neutral's shapes, conformers and spins were searched with the learned potential OrbMol-v2, and then with DFT. Each ion was relaxed in its likely spins, first in def2-SVP, from the neutral's structure, from forms that the potential proposed and, with up to 8 atoms, from stretched and bent ones. It's the lowest form that any start reached, even if its bonds changed. Other isomers weren't searched for, and may lie lower.", "energies": "Differences of single points on those structures, with all electrons and scalar relativity (X2C), in x2c-TZVPPall with diffuse s, p and d functions (on H, x2c-TZVPall with a diffuse s). Each electronic state is the lowest found in ωB97X-D3(BJ), and the other methods start from it. Open shells are unrestricted, and so is a singlet where that was found to lower it. The main method is ωB97M-V, whose VV10 term is added after convergence, and B2GP-PLYP is a double hybrid. Each species has the spin that is lowest in ωB97M-V, unless all three other functionals put another lower. PBE0, and r²SCAN more so, tend to spread a hole or an extra electron too widely, which makes such ions too stable. An anion counts only if it holds its electron, in ωB97M-V and at its own structure, since the energy of one that doesn't depends on the basis.", "shared_terms": "Every method's value includes the same spin–orbit shift, from two-component X2C with Boettger's screening, in a split-valence basis, with 30% exact and 70% non-collinear Slater exchange, whose spin part is scaled where a transition metal's spin would otherwise change. In tests that scaling itself lowered a state by up to 0.14 eV (2% of an ionisation energy), and which states had it isn't recorded. The shift can also miss much of a degenerate level's lowering, which matters most in small radicals of heavy metals. Adiabatic values and thresholds are for 0 K, with the same unscaled zero-point energies. Vertical ones have none. An affinity is positive where the anion lies below the neutral.", "neutrals_whose_search_was_refined_in_PBE0-D3(BJ)_in_dft": ["Zr(OMe)3(OSiMe3)", "OCH3", "Zr(OMe)3", "OSiMe3"]}, "checks_against_measurements": ["On 24 measured vertical ionisation energies of transition metals' compounds (d⁰ and d¹⁰ halides and oxides, metallocenes and two carbonyls), ωB97M-V is off by a mean of 0.22 eV (2.3%), which passes the limit of 5% that was set beforehand, as do its trends. It had no case like this one, so this counts as unchecked.", "On 23 measured adiabatic ionisation energies of transition metals' compounds (small oxides, carbonyls, Cp compounds and three monofluorides), ωB97M-V is off by a mean of 0.22 eV (2.9%), which passes the limit of 5% that was set beforehand, as do its trends. It had no case like this one, so this counts as unchecked.", "On 36 measured adiabatic electron affinities of transition metals' compounds (mostly oxides and carbonyls, with only two halides), ωB97M-V is off by a mean of 0.20 eV (9.8%), which passes the limit of 12% that was set beforehand, as do its trends. It had no case like this one, so this counts as unchecked.", "On 14 measured vertical detachment energies (two thirds of them of metal halides' closed-shell anions), ωB97M-V is off by a mean of 0.13 eV (2.7%), but that is too few to judge. It gave no value for 1 more. Its mean signed error is -2.0%, and its largest is 0.22 eV. Its differences between related molecules are 17% off, and 5 of the 5 that are clearly not zero have the right sign. The other methods' mean errors are PBE0-D3(BJ) 11.1% on 14, r²SCAN-D4 15.0% on 14, B2GP-PLYP-D3(BJ) 5.4% on 14, CCSD(T) 1.2% on 14.", "On 16 measured thresholds of dissociative ionisation (of halomethanes, three hydrides and three carbonyls), ωB97M-V is off by a mean of 0.25 eV (2.1%), which passes the limit of 3% that was set beforehand, as do its trends. It had no case like this one, so this counts as unchecked.", "Vertical affinities and the other thresholds have no check of their own."], "check_of_the_search": "120 of these molecules, of up to 25 atoms, were drawn at random and calculated again from other starts, with twice the search. Of 63 main-group ones, 59 kept their ionisation energies and adiabatic affinity within 0.05 eV (about 0.5% of an ionisation energy), and in 1 a value changed by over 0.2 eV or only one search found the ion. Of 57 with a transition metal, 54 kept their ionisation energies and adiabatic affinity within 0.05 eV (about 0.5% of an ionisation energy), and in none a value changed by over 0.2 eV or only one search found the ion.", "check_in_a_second_code": "Psi4 1.11 repeated ωB97M-V's single points for 56 small molecules drawn at random, from its own first guess and with no search for the electronic state. Of 99 adiabatic ionisation energies and affinities, 88 agree within 0.02 eV (about 0.2% of an ionisation energy, or 1% of an affinity), and 9 differ by over 0.1 eV. In 8 of those Psi4's total energies are the higher, as they would be if it stopped in a higher state. The median difference is 0.3 meV. ", "ionisation": {"vertical_ionisation_energy": {"eV": {"ωB97M-V": 9.69, "PBE0-D3(BJ)": 9.0, "r²SCAN-D4": 8.48, "B2GP-PLYP-D3(BJ)": 9.62}, "agreement": "They agree on its sign, and span 1.21 eV (12% of ωB97M-V's).", "of_which_eV": {"spin–orbit": 0.0}}, "adiabatic_ionisation_energy": {"eV": {"ωB97M-V": 8.78, "PBE0-D3(BJ)": 8.62, "r²SCAN-D4": 8.47, "B2GP-PLYP-D3(BJ)": 8.71}, "agreement": "They agree on its sign, and span 0.31 eV (4% of ωB97M-V's).", "of_which_eV": {"zero-point": -0.03, "spin–orbit": 0.0}}, "the_ion's_relaxation_from_the_neutral's_structure_in_ωB97M-V_eV": -0.88, "the_orbital_that_is_emptied_in_ωB97M-V": {"percent_on": {"O 2p": 44, "C 2p": 40, "H 1s": 6, "Si 3p": 4}, "rms_radius_Å": 2.4, "without_that_electron_it_is_a": "doublet"}}, "attachment": {"adiabatic_electron_affinity": {"eV": {"ωB97M-V": -0.38, "PBE0-D3(BJ)": -0.35, "r²SCAN-D4": -0.23, "B2GP-PLYP-D3(BJ)": -0.44}, "agreement": "They agree on its sign, and span 0.21 eV (55% of ωB97M-V's).", "of_which_eV": {"zero-point": 0.07, "spin–orbit": 0.0}}, "anion's_vertical_detachment_energy": {"eV": {"ωB97M-V": 0.96, "PBE0-D3(BJ)": 1.0, "r²SCAN-D4": 1.02, "B2GP-PLYP-D3(BJ)": 0.91}, "agreement": "They agree on its sign, and span 0.11 eV (11% of ωB97M-V's).", "of_which_eV": {"spin–orbit": 0.0}}, "the_extra_electron's_orbital_in_the_relaxed_anion_in_ωB97M-V": {"percent_on": {"Zr 4d": 56, "Zr 5s": 29, "O 2p": 5, "beyond the free atoms' filled and partly filled shells": 6}, "rms_radius_Å": 2.0, "without_that_electron_it_is_a": "singlet"}, "notes": ["At the neutral's structure, Zr(OMe)3(OSiMe3)⁻ isn't bound in these calculations, so no vertical affinity is given.", "In ωB97M-V the anion lies above the neutral and a free electron, so it's at best metastable."]}, "breaking": {"a_threshold_is": "The least energy that an electron has to bring, for two parts at rest in their lowest forms. An ion can appear later than that, since no barrier or rate of breaking is calculated, and attachment happens only at the molecule's resonances, which aren't calculated either. A negative threshold means that the step gives out energy. To break a bond into neutrals or an ion pair, an electron usually has to excite the molecule first, which can take several eV more than the energy given. Only the breaks that are listed were calculated, and another, such as one within a ligand or the loss of H2 or HX, may need less.", "breaks": [{"parts": [{"species": "Zr(OMe)2(OSiMe3)", "name": "dimethoxo(trimethylsiloxo)zirconium", "spins": {"Zr(OMe)2(OSiMe3)": "doublet", "Zr(OMe)2(OSiMe3)⁺": "singlet", "Zr(OMe)2(OSiMe3)⁻": "singlet"}, "in_ωB97M-V_eV": {"adiabatic ionisation energy, to Zr(OMe)2(OSiMe3)⁺ (rearranged)": 5.65, "adiabatic electron affinity": 0.38}, "notes": ["Zr(OMe)2(OSiMe3)⁺ has 1 new Zr–C contact at a bonding distance (2.42 Å) and 1 new Zr–Si contact at a bonding distance (2.80 Å).", "In the search's def2-SVP, the lowest form with the neutral's bonds is a singlet 0.3 eV higher, which may not be a minimum."]}, {"species": "OCH3", "name": "methoxy radical", "spins": {"OCH3": "doublet", "OCH3⁺": "singlet", "OCH3⁻": "singlet"}, "in_ωB97M-V_eV": {"adiabatic ionisation energy, to OCH3⁺ (rearranged)": 7.17, "adiabatic electron affinity": 1.46}, "notes": ["OCH3⁺ has 1 stretched or broken C–H bond (1.89 Å) and 1 new O–H contact at a bonding distance (0.98 Å).", "In the search's def2-SVP, the lowest form with the neutral's bonds is a triplet 3.5 eV higher, which may not be a minimum."]}], "thresholds": [{"bond dissociation energy at 0 K": "Zr(OMe)3(OSiMe3) → Zr(OMe)2(OSiMe3) + OCH3", "eV": {"ωB97M-V": 4.86, "PBE0-D3(BJ)": 4.69, "r²SCAN-D4": 4.65, "B2GP-PLYP-D3(BJ)": 4.96}, "agreement": "They agree on its sign, and span 0.31 eV (6% of ωB97M-V's).", "of_which_eV": {"zero-point": -0.14, "spin–orbit": 0.0}}, {"dissociative ionisation": "e⁻ + Zr(OMe)3(OSiMe3) → Zr(OMe)2(OSiMe3)⁺ (rearranged) + OCH3 + 2 e⁻", "eV": {"ωB97M-V": 10.51, "PBE0-D3(BJ)": 10.31, "r²SCAN-D4": 10.29, "B2GP-PLYP-D3(BJ)": 10.54}, "agreement": "They agree on its sign, and span 0.25 eV (2% of ωB97M-V's).", "of_which_eV": {"zero-point": -0.09, "spin–orbit": 0.0}, "dissociation_energy_of_Zr(OMe)3(OSiMe3)⁺_into_these_in_ωB97M-V_eV": 1.72}, {"dissociative ionisation": "e⁻ + Zr(OMe)3(OSiMe3) → Zr(OMe)2(OSiMe3) + OCH3⁺ (rearranged) + 2 e⁻", "eV": {"ωB97M-V": 12.03, "PBE0-D3(BJ)": 12.06, "r²SCAN-D4": 12.09, "B2GP-PLYP-D3(BJ)": 12.14}, "agreement": "They agree on its sign, and span 0.11 eV (1% of ωB97M-V's).", "of_which_eV": {"zero-point": -0.03, "spin–orbit": 0.0}, "dissociation_energy_of_Zr(OMe)3(OSiMe3)⁺_into_these_in_ωB97M-V_eV": 3.25}, {"dissociative attachment": "e⁻ + Zr(OMe)3(OSiMe3) → Zr(OMe)2(OSiMe3)⁻ + OCH3", "eV": {"ωB97M-V": 4.48, "PBE0-D3(BJ)": 4.4, "r²SCAN-D4": 4.38, "B2GP-PLYP-D3(BJ)": 4.56}, "agreement": "They agree on its sign, and span 0.18 eV (4% of ωB97M-V's).", "of_which_eV": {"zero-point": -0.18, "spin–orbit": 0.0}, "dissociation_energy_of_Zr(OMe)3(OSiMe3)⁻_into_these_in_ωB97M-V_eV": 4.1}, {"dissociative attachment": "e⁻ + Zr(OMe)3(OSiMe3) → Zr(OMe)2(OSiMe3) + OCH3⁻", "eV": {"ωB97M-V": 3.4, "PBE0-D3(BJ)": 3.32, "r²SCAN-D4": 3.26, "B2GP-PLYP-D3(BJ)": 3.46}, "agreement": "They agree on its sign, and span 0.20 eV (6% of ωB97M-V's).", "of_which_eV": {"zero-point": -0.17, "spin–orbit": 0.0}, "dissociation_energy_of_Zr(OMe)3(OSiMe3)⁻_into_these_in_ωB97M-V_eV": 3.02}, {"ion pair": "e⁻ + Zr(OMe)3(OSiMe3) → Zr(OMe)2(OSiMe3)⁺ (rearranged) + OCH3⁻ + e⁻", "eV": {"ωB97M-V": 9.04, "PBE0-D3(BJ)": 8.94, "r²SCAN-D4": 8.9, "B2GP-PLYP-D3(BJ)": 9.04}, "agreement": "They agree on its sign, and span 0.14 eV (2% of ωB97M-V's).", "of_which_eV": {"zero-point": -0.12, "spin–orbit": 0.0}}]}, {"parts": [{"species": "Zr(OMe)3", "name": "trimethoxozirconium", "spins": {"Zr(OMe)3": "doublet", "Zr(OMe)3⁺": "singlet", "Zr(OMe)3⁻": "singlet"}, "in_ωB97M-V_eV": {"adiabatic ionisation energy": 5.87, "adiabatic electron affinity": 0.25}}, {"species": "OSiMe3", "name": "trimethylsiloxyl radical", "spins": {"OSiMe3": "doublet", "OSiMe3⁺": "singlet", "OSiMe3⁻": "singlet"}, "in_ωB97M-V_eV": {"adiabatic ionisation energy, to OSiMe3⁺ (rearranged)": 5.95, "adiabatic electron affinity": 2.89}, "notes": ["OSiMe3⁺ has 1 stretched or broken Si–C bond (2.78 Å) and 1 new C–O contact at a bonding distance (1.45 Å).", "In the search's def2-SVP, the lowest form with the neutral's bonds is a triplet 3.8 eV higher, which may not be a minimum."]}], "thresholds": [{"bond dissociation energy at 0 K": "Zr(OMe)3(OSiMe3) → Zr(OMe)3 + OSiMe3", "eV": {"ωB97M-V": 5.68, "PBE0-D3(BJ)": 5.51, "r²SCAN-D4": 5.45, "B2GP-PLYP-D3(BJ)": 5.82}, "agreement": "They agree on its sign, and span 0.37 eV (7% of ωB97M-V's).", "of_which_eV": {"zero-point": -0.06, "spin–orbit": 0.0}}, {"dissociative ionisation": "e⁻ + Zr(OMe)3(OSiMe3) → Zr(OMe)3⁺ + OSiMe3 + 2 e⁻", "eV": {"ωB97M-V": 11.55, "PBE0-D3(BJ)": 11.38, "r²SCAN-D4": 11.32, "B2GP-PLYP-D3(BJ)": 11.64}, "agreement": "They agree on its sign, and span 0.32 eV (3% of ωB97M-V's).", "of_which_eV": {"zero-point": -0.02, "spin–orbit": 0.0}, "dissociation_energy_of_Zr(OMe)3(OSiMe3)⁺_into_these_in_ωB97M-V_eV": 2.77}, {"dissociative ionisation": "e⁻ + Zr(OMe)3(OSiMe3) → Zr(OMe)3 + OSiMe3⁺ (rearranged) + 2 e⁻", "eV": {"ωB97M-V": 11.63, "PBE0-D3(BJ)": 11.55, "r²SCAN-D4": 11.6, "B2GP-PLYP-D3(BJ)": 11.72}, "agreement": "They agree on its sign, and span 0.17 eV (1% of ωB97M-V's).", "of_which_eV": {"zero-point": 0.04, "spin–orbit": 0.0}, "dissociation_energy_of_Zr(OMe)3(OSiMe3)⁺_into_these_in_ωB97M-V_eV": 2.85}, {"dissociative attachment": "e⁻ + Zr(OMe)3(OSiMe3) → Zr(OMe)3⁻ + OSiMe3", "eV": {"ωB97M-V": 5.43, "PBE0-D3(BJ)": 5.3, "r²SCAN-D4": 5.29, "B2GP-PLYP-D3(BJ)": 5.52}, "agreement": "They agree on its sign, and span 0.23 eV (4% of ωB97M-V's).", "of_which_eV": {"zero-point": -0.13, "spin–orbit": 0.0}, "dissociation_energy_of_Zr(OMe)3(OSiMe3)⁻_into_these_in_ωB97M-V_eV": 5.05}, {"dissociative attachment": "e⁻ + Zr(OMe)3(OSiMe3) → Zr(OMe)3 + OSiMe3⁻", "eV": {"ωB97M-V": 2.79, "PBE0-D3(BJ)": 2.77, "r²SCAN-D4": 2.68, "B2GP-PLYP-D3(BJ)": 2.86}, "agreement": "They agree on its sign, and span 0.18 eV (6% of ωB97M-V's).", "of_which_eV": {"zero-point": -0.09, "spin–orbit": 0.0}, "dissociation_energy_of_Zr(OMe)3(OSiMe3)⁻_into_these_in_ωB97M-V_eV": 2.41}, {"ion pair": "e⁻ + Zr(OMe)3(OSiMe3) → Zr(OMe)3⁺ + OSiMe3⁻ + e⁻", "eV": {"ωB97M-V": 8.66, "PBE0-D3(BJ)": 8.65, "r²SCAN-D4": 8.55, "B2GP-PLYP-D3(BJ)": 8.68}, "agreement": "They agree on its sign, and span 0.13 eV (2% of ωB97M-V's).", "of_which_eV": {"zero-point": -0.04, "spin–orbit": 0.0}}]}], "notes": ["In ωB97M-V the lowest dissociative ionisation here is e⁻ + Zr(OMe)3(OSiMe3) → Zr(OMe)2(OSiMe3)⁺ (rearranged) + OCH3 + 2 e⁻, at 10.51 eV. It's the lowest in the other methods too.", "Of the thresholds given, the lowest whose ion keeps its own bonds is e⁻ + Zr(OMe)3(OSiMe3) → Zr(OMe)3⁺ + OSiMe3 + 2 e⁻, at 11.55 eV.", "In ωB97M-V the lowest dissociative attachment here is e⁻ + Zr(OMe)3(OSiMe3) → Zr(OMe)3 + OSiMe3⁻, at 2.79 eV. It's the lowest in the other methods too."]}, "structures": [{"species": "Zr(OMe)3(OSiMe3)", "spin": "singlet", "in_ωB97X-D3(BJ)": {"parts": [{"part": "Zr", "count": 1, "Hirshfeld_charge_e": 0.89}, {"part": "OMe", "count": 3, "distances_Å": {"Zr–O": 1.929}, "Hirshfeld_charge_e": -0.21}, {"part": "OSiMe3", "count": 1, "distances_Å": {"Zr–O": 1.949}, "Hirshfeld_charge_e": -0.25}], "angles_degrees": {"O–Zr–O": [109, 110]}, "zero_point_energy_eV": 6.535, "atoms_Å": "Zr 0.000 0.000 0.000; C -0.975 2.725 -1.634; O -0.567 1.588 -0.937; H -1.773 2.477 -2.356; H -0.130 3.166 -2.193; H -1.364 3.490 -0.939; C 3.250 -0.509 -0.477; O 1.886 -0.296 -0.273; H 3.426 -1.488 -0.957; H 3.676 0.276 -1.128; H 3.795 -0.493 0.483; C -1.710 -2.635 -1.085; O -1.004 -1.527 -0.617; H -1.021 -3.396 -1.491; H -2.293 -3.098 -0.269; H -2.412 -2.343 -1.887; C -1.256 2.122 3.847; Si -0.635 0.391 3.510; C -1.932 -0.861 4.005; C 0.945 0.083 4.461; O -0.330 0.237 1.906; H -0.506 2.873 3.549; H -1.475 2.267 4.917; H -2.179 2.324 3.281; H -2.867 -0.700 3.443; H -1.586 -1.886 3.799; H -2.166 -0.791 5.080; H 0.782 0.179 5.547; H 1.330 -0.931 4.264; H 1.725 0.803 4.170"}}, {"species": "Zr(OMe)3(OSiMe3)⁺", "spin": "doublet", "⟨S²⟩_in_ωB97M-V": 0.75, "starts_relaxed": {"by the learned potential": 40, "by DFT": 3}, "in_ωB97X-D3(BJ)": {"parts": [{"part": "Zr", "count": 1, "Hirshfeld_charge_e": 0.92, "Hirshfeld_spin": 0.0}, {"part": "OMe", "count": 1, "distances_Å": {"Zr–O": 1.927}, "Hirshfeld_charge_e": -0.16, "Hirshfeld_spin": 0.0}, {"part": "OMe", "count": 2, "distances_Å": {"Zr–O": 1.898}, "Hirshfeld_charge_e": -0.14, "Hirshfeld_spin": 0.0}, {"part": "OSiMe3", "count": 1, "distances_Å": {"Zr–O": 2.062}, "Hirshfeld_charge_e": 0.53, "Hirshfeld_spin": 0.99}], "angles_degrees": {"O–Zr–O": [101, 108, 111, 112, 113]}, "zero_point_energy_eV": 6.503, "atoms_Å": "Zr 0.000 0.000 0.000; C -1.607 2.622 -1.135; O -0.974 1.622 -0.364; H -2.492 2.211 -1.646; H -0.912 3.023 -1.891; H -1.931 3.452 -0.486; C 2.945 -0.067 -1.496; O 1.727 0.002 -0.789; H 3.783 -0.153 -0.787; H 2.949 -0.945 -2.161; H 3.082 0.843 -2.102; C -1.655 -2.651 -1.057; O -1.026 -1.526 -0.485; H -0.995 -3.119 -1.805; H -1.882 -3.391 -0.272; H -2.595 -2.351 -1.546; C -0.833 2.623 2.893; Si -0.679 0.468 3.345; C -2.468 0.031 3.379; C 0.234 0.529 4.939; O 0.136 0.060 2.056; H 0.215 2.921 3.004; H -1.524 2.902 3.699; H -1.223 2.542 1.871; H -2.965 0.262 2.425; H -2.544 -1.058 3.546; H -2.998 0.537 4.200; H -0.318 1.094 5.705; H 0.346 -0.510 5.298; H 1.241 0.954 4.817"}}, {"species": "Zr(OMe)3(OSiMe3)⁻", "spin": "doublet", "⟨S²⟩_in_ωB97M-V": 0.75, "starts_relaxed": {"by the learned potential": 40, "by DFT": 3}, "in_ωB97X-D3(BJ)": {"parts": [{"part": "Zr", "count": 1, "Hirshfeld_charge_e": 0.55, "Hirshfeld_spin": 0.82}, {"part": "OMe", "count": 1, "distances_Å": {"Zr–O": 2.02}, "Hirshfeld_charge_e": -0.37, "Hirshfeld_spin": 0.03}, {"part": "OMe", "count": 1, "distances_Å": {"Zr–O": 2.016}, "Hirshfeld_charge_e": -0.35, "Hirshfeld_spin": 0.05}, {"part": "OMe", "count": 1, "distances_Å": {"Zr–O": 1.993}, "Hirshfeld_charge_e": -0.36, "Hirshfeld_spin": 0.06}, {"part": "OSiMe3", "count": 1, "distances_Å": {"Zr–O": 2.048}, "Hirshfeld_charge_e": -0.47, "Hirshfeld_spin": 0.05}], "angles_degrees": {"O–Zr–O": [91, 92, 97, 135, 157]}, "zero_point_energy_eV": 6.466, "atoms_Å": "Zr 0.000 0.000 0.000; C -0.048 2.719 -1.562; O -0.395 1.383 -1.418; H 0.106 2.979 -2.631; H 0.888 2.970 -1.021; H -0.840 3.397 -1.177; C 3.083 1.150 0.455; O 1.730 0.903 0.507; H 3.679 0.212 0.434; H 3.368 1.733 -0.447; H 3.426 1.733 1.339; C -1.552 -2.636 -1.284; O -1.177 -1.434 -0.728; H -0.675 -3.268 -1.541; H -2.189 -3.227 -0.592; H -2.134 -2.491 -2.219; C 0.259 2.251 3.282; Si 0.066 0.381 3.349; C -1.125 -0.013 4.760; C 1.734 -0.363 3.806; O -0.511 -0.223 1.971; H 0.972 2.518 2.486; H 0.625 2.658 4.241; H -0.705 2.733 3.049; H -2.116 0.430 4.563; H -1.258 -1.103 4.860; H -0.758 0.380 5.724; H 2.115 0.047 4.757; H 1.653 -1.458 3.909; H 2.466 -0.150 3.012"}}], "run_times": ["ωB97X-D3(BJ) relaxations of a neutral species, with its vibrations, and its single points in four functionals and with spin–orbit coupling, and its ions at that structure, its Hartree–Fock orbitals and its dipole in small fields, in PySCF, 2 runs (25 to 30 atoms): 2,121 to 2,994 s each on 16 vCPUs (AMD EPYC).", "search over the ions' shapes, conformers and spins, with the learned potential OrbMol-v2, 5 runs (5 to 30 atoms): 34 to 205 s each on 4 vCPUs (AMD EPYC).", "ωB97X-D3(BJ) relaxations of a cation, with its vibrations, and its single points in four functionals and with spin–orbit coupling, in PySCF, 2 runs (25 to 30 atoms): 1,253 to 4,882 s each on 16 vCPUs (AMD EPYC, Intel Xeon).", "ωB97X-D3(BJ) relaxations of an anion, with its vibrations, and its single points in four functionals and with spin–orbit coupling, in PySCF, 2 runs (25 to 30 atoms): 3,076 to 4,491 s each on 16 vCPUs (AMD EPYC).", "search over shapes, conformers and spins, with the learned potential OrbMol-v2 (25 atoms): 62 s on 4 vCPUs (AMD EPYC).", "ωB97X-D3(BJ) relaxations of a neutral species, with its vibrations, and its single points in four functionals and with spin–orbit coupling, and its ions at that structure, its Hartree–Fock orbitals and its dipole in small fields, in PySCF, 2 runs (5 to 14 atoms): 64 to 1,105 s each on 4 vCPUs (AMD EPYC).", "ωB97X-D3(BJ) relaxations of a cation, with its vibrations, and its single points in four functionals and with spin–orbit coupling, in PySCF, 2 runs (5 to 14 atoms): 71 to 470 s each on 4 vCPUs (AMD EPYC).", "ωB97X-D3(BJ) relaxations of an anion, with its vibrations, and its single points in four functionals and with spin–orbit coupling, in PySCF, 2 runs (5 to 14 atoms): 70 to 505 s each on 4 vCPUs (AMD EPYC).", "ωB97X-D3(BJ) relaxations of a neutral species, with its vibrations, and its single points in four functionals and with spin–orbit coupling, and its ions at that structure, its Hartree–Fock orbitals and its dipole in small fields, in PySCF (16 atoms): 921 s on 8 vCPUs (AMD EPYC).", "ωB97X-D3(BJ) relaxations of a cation, with its vibrations, and its single points in four functionals and with spin–orbit coupling, in PySCF (16 atoms): 540 s on 8 vCPUs (AMD EPYC).", "ωB97X-D3(BJ) relaxations of an anion, with its vibrations, and its single points in four functionals and with spin–orbit coupling, in PySCF (16 atoms): 777 s on 8 vCPUs (Intel Xeon)."]}